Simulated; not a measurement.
{"material": "amorphous Sn₇₈In₁₇Si₅ oxide", "nominal_atomic_percent": {"In": 5.83, "O": 65.69, "Si": 1.72, "Sn": 26.76}, "how_its_cells_were_made": "The learned potential PET-MAD-S 1.6 cooled 6 melts of about 101 atoms (starting temperature 3400 to 3800 K) at 74 to 83 K/ps, with its pressure corrected to DFT's, to 45% of their starting temperature, and then to 300 K in a few ps. VASP, in r²SCAN+rVV10 without spin, then relaxed each glass's atoms and volume at 0 K. Springs kept the hot anions from pairing. So fast a quench leaves more disorder than a real glass has, and the composition may really crystallise or unmix.", "cell": "Number 6 of 6. One cell's values scatter about the glass's.", "atoms_in_the_cell": {"In": 6, "O": 65, "Si": 1, "Sn": 27}, "structure": {"method": "A learned potential's quench, last relaxed in r²SCAN+rVV10 by our DFT code.", "cubic_cell_side_angstrom": 10.851, "positions_angstrom": {"In": [[5.74, 4.97, 6.37], [7.38, 5.25, 9.12], [3.65, 2.63, 2.5], [6.84, 8.48, 0.75], [8.38, 4.24, 4.4], [2.5, 1.28, 5.54]], "O": [[0.41, 7.36, 6.81], [5.24, 8.26, 10.23], [2.99, 0.74, 10.2], [6.33, 4.48, 0.19], [2.34, 8.99, 9.93], [1.32, 3.08, 6.33], [3.31, 7.11, 7.77], [0.24, 9.74, 8.24], [9.67, 10.25, 4.2], [0.14, 10.37, 0.02], [2.83, 3.0, 4.33], [5.39, 9.97, 1.31], [5.79, 6.13, 8.18], [9.15, 9.07, 6.47], [7.31, 0.43, 6.42], [9.46, 2.14, 6.77], [3.27, 5.64, 10.33], [0.58, 0.41, 5.64], [3.16, 0.18, 3.76], [4.48, 1.24, 6.3], [1.2, 4.82, 8.54], [0.81, 5.04, 2.89], [8.21, 7.31, 1.91], [4.31, 3.09, 9.19], [9.52, 4.7, 8.11], [8.61, 5.81, 10.65], [0.27, 4.78, 0.37], [7.59, 3.19, 9.21], [6.64, 5.02, 3.33], [7.35, 1.45, 0.67], [9.99, 1.55, 1.42], [7.02, 8.93, 7.82], [8.83, 0.39, 9.02], [2.65, 9.61, 1.56], [0.16, 2.14, 9.4], [8.09, 2.15, 4.29], [3.77, 4.45, 6.78], [0.5, 7.41, 9.85], [7.75, 5.62, 5.94], [9.0, 4.31, 2.36], [1.89, 3.09, 1.4], [1.46, 8.95, 3.88], [4.32, 9.99, 8.61], [7.35, 8.14, 4.37], [6.66, 3.07, 6.48], [1.93, 7.04, 1.58], [5.05, 8.62, 6.26], [2.18, 9.08, 6.39], [4.82, 1.74, 1.02], [10.56, 8.29, 2.04], [2.24, 1.03, 7.71], [5.56, 2.23, 3.39], [3.74, 4.87, 2.37], [10.26, 4.89, 5.38], [10.09, 7.55, 4.52], [2.01, 6.28, 4.79], [4.77, 6.22, 5.03], [9.02, 7.09, 8.38], [3.87, 8.29, 3.64], [6.05, 1.14, 9.0], [8.49, 9.17, 10.45], [8.01, 10.16, 1.94], [5.78, 6.78, 1.43], [6.28, 10.69, 4.17], [0.03, 2.71, 3.83]], "Si": [[2.87, 9.56, 3.2]], "Sn": [[6.92, 9.39, 5.78], [10.37, 5.73, 9.65], [0.04, 3.24, 7.78], [9.01, 0.27, 0.29], [1.16, 0.45, 9.33], [0.81, 7.04, 3.29], [5.0, 6.23, 3.1], [3.26, 4.81, 8.59], [6.15, 1.61, 5.18], [1.3, 4.25, 4.73], [7.76, 1.73, 7.89], [9.5, 6.45, 6.46], [1.03, 8.64, 0.6], [8.95, 9.19, 8.5], [5.98, 2.62, 10.46], [0.19, 9.28, 5.62], [7.53, 5.44, 1.52], [9.82, 1.32, 4.84], [8.85, 8.71, 3.17], [1.6, 8.17, 8.22], [5.2, 8.17, 8.25], [10.7, 3.3, 1.83], [3.4, 7.61, 5.59], [2.22, 5.09, 1.04], [4.0, 9.9, 10.7], [4.14, 1.17, 8.31], [6.29, 0.66, 2.24]]}}, "density": {"method": "The volume that VASP's r²SCAN+rVV10 gave after the learned potential's quench.", "known_error": "It was 4% from the measured density (root mean square) in 45 oxide glasses and dense films.", "g_per_cm3": 6.45}, "thermal_conductivity": {"method": "Calculated by the harmonic theory of Allen and Feldman, in r²SCAN+rVV10 without spin, by our plane-wave PAW DFT code. That relaxed the cell's atoms again at its volume, to 0.003 eV/Å, and found its force constants by perturbation theory, at 500 eV and Γ. They were interpolated to 4×4×4 wavevectors, with the long-ranged forces of the Born charges. A mode's diffusivity sums its couplings to the others by the heat flux, and we gave that sum's delta function a Gaussian's standard deviation of 1.1 meV, which is four spacings of the lower half of the modes. The modes have Bose–Einstein statistics, and the structure is frozen at every temperature. Anharmonicity, the long free paths of sound waves, any electrons' heat and a film's interfaces are left out.", "known_error": "It usually reads low, and it failed its check on films. For about 55 bulk oxide glasses at room temperature, it gave a median 0.8 of the measured value, and 0.65 to 1.1 for eight in ten. About a quarter of those were measured as diffusivities, which we multiplied by our own heat capacities. For 19 oxide and nitride films the median was 0.8 too, but that range was 0.5 to 1.6, and it predicted the changes between one laboratory's films no better than assuming none. In–Zn and In–Ga–Zn oxides read 0.45 to 0.75, and no oxide of Hf or Zr could be checked. Other temperatures are nearly unchecked, and the cold values can be much lower still, as Si₃N₄'s was at 100 K.", "at_300_k_w_per_m_k": 0.785, "along_x_y_and_z_at_300_k_w_per_m_k": [0.803, 0.733, 0.817], "by_temperature_w_per_m_k": {"100 K": 0.424, "150 K": 0.566, "200 K": 0.665, "250 K": 0.735, "300 K": 0.785, "400 K": 0.846, "500 K": 0.88, "600 K": 0.9}}, "dielectric_response": {"method": "Perturbation theory in r²SCAN+rVV10 by our DFT code, on a shifted 2×2×2 mesh, with the ions' part from the harmonic modes at Γ. One soft mode can dominate that part in a cell.", "known_error": "These weren't themselves checked against measurements. In 356 oxide cells both constants were a median 2% above those of a method in VASP, whose static constant erred by about 25% against measured oxides. That one was 1.6 to 1.8 times too high for five of nine films with much La or Zr, and only 0.4 to 0.6 of the four highest measured constants, those of Nb₂O₅, SrTa₂O₆, LaLuO₃ and a bismuth borate.", "electronic_dielectric_constant": 4.22, "static_dielectric_constant": 16.1, "mean_born_charges_e": {"In": 3.36, "O": -2.07, "Si": 3.52, "Sn": 4.1}}, "run_times": ["r²SCAN+rVV10 relaxation, perturbation theory with a field and Allen–Feldman sums in our DFT code (99 atoms): 773 s on 16 vCPUs (AMD EPYC)."]}